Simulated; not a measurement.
{"formula": "Au3SnBi", "space_group": "P2_1/c", "property": "orbital make-up of the electronic states", "method": {"name": "r²SCAN, with Löwdin's projections of the states", "program": "our DFT code", "known_error": "In our tests on 61 crystals, our DFT code and VASP agreed within 0.05 eV on a centre and 1 point on a share nine times in ten, but another choice of orbitals often changes a share by 10 to 60% of itself, and typically moves a centre by 0.1 eV, or by 0.3 for an early metal's d and 0.7 for a metal's p."}, "notes": ["Our DFT code projects the states on free atoms' orbitals, made orthogonal by Löwdin's method, and our own script averages over energy, so counts and shares are approximate.", "A shell's centre is the mean energy of the middle 80% of its filled states, over all its element's atoms, and its marks are the means around their 10% and 90% points. Its count includes its share of the bonds, so a formally empty shell has one too.", "Energies are from the Fermi level, and states are counted down to −12 eV, or −17 for Sn 5s, Sn 5p, Bi 6s and Bi 6p. A shell may have gaps between its marks, so its centre is a mean and needn't be a level. Weight in a distant band can pull a mark far out, and the centre too.", "Densities of states are of both spins, and are converged to about 5%, except beside narrow peaks and in dips. Those at the Fermi level are averaged over about 0.1 eV, so beside a steep edge they take in its tail.", "The rest of the states lies in shells that aren't named, such as most elements' outer s, or in no orbital, as between the atoms. Most metals' empty p shells aren't projected on, so their neighbours' counts and shares take in part of that weight.", "These states are calculated without spin–orbit coupling, which would split Au 5d, Bi 6p and Sn 5p."], "structure": {"cell": {"a": 9.572, "b": 6.529, "c": 7.725, "beta": 107.84}, "sites": [["Au", "4e", 0.1062, 0.1673, 0.0508], ["Au", "4e", 0.2316, 0.0053, 0.4048], ["Au", "4e", 0.3413, 0.6252, 0.6156], ["Sn", "4e", 0.4641, 0.2549, 0.5643], ["Bi", "4e", 0.1158, 0.5934, 0.221]], "relaxed_in": "r²SCAN", "starting_structure": "a calculated one from the Alexandria database"}, "values": {"filled_shells": {"Au 5d": {"electrons_per_atom": 9.7, "centre_eV": -4.67, "lower_mark_eV": -6.0, "upper_mark_eV": -3.1}, "Sn 5s": {"electrons_per_atom": 1.7, "centre_eV": -7.02, "lower_mark_eV": -9.5, "upper_mark_eV": -1.6}, "Sn 5p": {"electrons_per_atom": 2.5, "centre_eV": -3.51, "lower_mark_eV": -7.0, "upper_mark_eV": -0.5}, "Bi 6s": {"electrons_per_atom": 1.9, "centre_eV": -11.05, "lower_mark_eV": -12.4, "upper_mark_eV": -4.1}, "Bi 6p": {"electrons_per_atom": 3.3, "centre_eV": -3.45, "lower_mark_eV": -6.6, "upper_mark_eV": -0.5}}, "states_at_the_fermi_level_per_eV_per_atom": 0.37, "mean_states_per_eV_per_atom_in_ranges_from_the_fermi_level": {"−1.5 to 0 eV": 0.39, "−0.3 to 0 eV": 0.38, "0 to 0.3 eV": 0.38, "0 to 1.5 eV": 0.38}, "shares_at_the_fermi_level_percent": {"Bi 6p": 31, "Sn 5p": 25, "Au 5d": 14, "Sn 5s": 5, "Bi 6s": 1, "the rest": 23}, "states_at_the_fermi_level_per_eV_per_atom_of_its_element": {"Au 5d": 0.09, "Sn 5s": 0.085, "Sn 5p": 0.47, "Bi 6s": 0.023, "Bi 6p": 0.58}}, "ground_state": {"method": "r²SCAN", "program": "our DFT code", "energy_above_hull_meV_per_atom": 58, "magnetic_order": "none"}, "notes_on_the_results": {"notes": ["Within 1.5 eV of the Fermi level the density of states, per eV and atom and averaged over about 0.1 eV, is highest (0.46) at the lower end of that range. Within 1.5 eV of the Fermi level it is lowest (0.33) at +0.55 eV."]}, "run_times": {"this_property": ["Our DFT code, r²SCAN single point with density of states (20 atoms, 120 k-points, 720-point k-mesh for the density of states): 5.3 min on 16 vCPUs (Intel Xeon)."]}}